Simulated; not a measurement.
{"formula": "PbInBr2F", "space_group": "Pmmn", "property": "spin–orbit splittings at the band edges", "method": {"name": "r²SCAN with spin–orbit coupling", "program": "dft", "known_error": "In our tests on 11 semiconductors with no atom heavier than tellurium, r²SCAN's split-off energies were typically 5% under the measured ones (in Carrier and Wei, arXiv:cond-mat/0403409), while its gaps are usually too narrow, and its spin splittings have had only one test against measurement (Sakano et al., arXiv:1205.3005)."}, "notes": ["The bands, and so the gap, were made self-consistent with spin–orbit coupling, with no atom moved.", "The crystal has an inversion, which with time reversal keeps every level twofold, so no band's spins are split.", "Coordinates of k are in the reciprocal axes of the conventional cell.", "The remaining notes are on the crystal's structure and ground state.", "Without spin–orbit coupling, the gap in r²SCAN+rVV10 of a halide of Tl or Pb is typically about 10% too narrow.", "With spin–orbit coupling a gap in r²SCAN+rVV10 is usually too narrow, so it needn't be nearer the real one than the gap without."], "structure": {"origin_choice": 2, "cell": {"a": 4.434, "b": 8.024, "c": 8.063}, "sites": [["Pb", "2a", 0.25, 0.25, 0.126], ["In", "2b", 0.25, 0.75, 0.4504], ["Br", "4e", 0.25, 0.502, 0.7914], ["F", "2a", 0.25, 0.25, 0.4059]], "relaxed_in": "r²SCAN+rVV10", "starting_structure": "a calculated one from the Alexandria database"}, "values": {"r²SCAN_gap_without_the_coupling_eV": 2.61, "r²SCAN_gap_with_the_coupling_eV": 2.2, "valence_top_at": "near k = (0.49, 0, 0.5)", "conduction_bottom_at": "Γ", "valence_spin_splitting_meV": 0, "valence_spin_splitting_coefficient_α_eV_Å": 0, "conduction_spin_splitting_meV": 0, "conduction_spin_splitting_coefficient_α_eV_Å": 0}, "ground_state": {"method": "r²SCAN+rVV10", "program": "dft", "energy_above_hull_meV_per_atom": 80, "magnetic_order": "none"}, "notes_on_the_results": {"notes": ["Without the coupling, neither edge is a threefold level that lies clear of the other bands, so no split-off energy is given.", "The remaining notes are on the crystal's structure and ground state.", "The crystal's relaxation began in space group P2_1/m with 10 atoms in the primitive cell, and ended within 0.03 Å of the higher symmetry of space group Pmmn."]}, "run_times": {"this_property": ["r²SCAN single point, 2 runs (10 atoms): 8 s (36 k-points) and 21 s (150 k-points) on 4 vCPUs (Intel Xeon).", "r²SCAN single point with band energies (10 atoms, 36 k-points, bands at 81 k-points): 18 s on 16 vCPUs (Intel Xeon).", "r²SCAN single point with band energies, 2 runs (10 atoms, 36 k-points): 10 s (bands at 9 k-points) and 11 s (bands at 10 k-points) on 4 vCPUs (Intel Xeon).", "r²SCAN+SOC single point with band energies (10 atoms, 36 k-points, with a search for the band edges over many further k-points): 16 s on 16 vCPUs (Intel Xeon).", "Together these used 12 vCPU-minutes."]}}